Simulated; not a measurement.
{"formula": "MgZnGeO4", "space_group": "Imma", "property": "band gap under pressure", "method": {"name": "r²SCAN, from cells of slightly less and more volume with the shape and atoms relaxed, at 0 K", "program": "dft", "known_error": "In our tests of r²SCAN on nine mostly stiff crystals without moments, the gap's dE/d ln V was on average 1.0 eV from the measured one and its dE/dP 7 meV per GPa, though a soft crystal's error per GPa can be many times that."}, "notes": ["The remaining notes are on the crystal's structure and ground state.", "The gap in r²SCAN is typically 20 to 30% too narrow, by our tests."], "caution": "The crystal's structure or ground state is in some doubt; see the notes after the results.", "structure": {"cell": {"a": 5.835, "b": 5.892, "c": 8.286}, "sites": [["Mg", "4a", 0, 0, 0], ["Zn", "4c", 0.25, 0.25, 0.25], ["Ge", "4e", 0, 0.25, 0.6244], ["O", "8h", 0, 0.0044, 0.7501], ["O", "8i", 0.2493, 0.25, 0.998]], "relaxed_in": "r²SCAN", "starting_structure": "a calculated one from the Alexandria database"}, "values": {"gap_slope_with_pressure_meV_per_GPa": 31.9, "gap_slope_with_log_volume_eV": -5.93, "least_direct_gap_slope_with_log_volume_eV": -5.93, "hydrostatic_bulk_modulus_GPa": 186}, "ground_state": {"method": "r²SCAN", "program": "dft", "energy_above_hull_meV_per_atom": 33, "band_gap_eV": 2.78, "magnetic_order": "none"}, "notes_on_the_results": {"notes": ["With 2% less and more volume (steps of 0.02 in ln V), and the shape and atoms relaxed, the pressure changes by +3.88 and −3.55 GPa, which is a bulk modulus of 186 GPa. Each 1% of volume changes a by 0.34%, b by 0.34% and c by 0.33%.", "The r²SCAN gap changes by +119 meV when squeezed and by −118 meV when stretched, so dE/d ln V is −5.93 eV and dE/dP is 31.9 meV per GPa.", "The gap stays direct, so the least direct gap has nearly the same slope.", "The remaining notes are on the crystal's structure and ground state.", "The crystal lies 33 meV per atom above another structure of this formula, one from OQMD in space group P4_122."]}, "run_times": {"this_property": ["r²SCAN relaxation in a fixed cell, 6 runs (14 atoms, 300 k-points): from 7 s (1 step) to 11 s (4 steps) on 16 vCPUs (AMD EPYC), summing to 57 s.", "r²SCAN single point with band energies, 3 runs (14 atoms, 4×4×4 k-mesh, bands at 55 k-points): 10 to 12 s each on 4 vCPUs (AMD EPYC), summing to 34 s.", "Together these used 17 vCPU-minutes."]}}